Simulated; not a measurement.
{"formula": "La4MgGa", "space_group": "Pm", "property": "relaxed structure and formation energy", "method": {"name": "r²SCAN", "program": "dft", "known_error": "On alloys and other crystals with few anions or none in our tests, it missed measured formation enthalpies by 0.05 eV per atom and volumes by 1.5% on average. Its competing phases and elements may have used any of our builds. Put on one zero, their energies agreed within 0.13 meV per atom in nine of ten, but about one magnetic run in fifty ended in another state."}, "notes": ["DFT took every step of the relaxation. No distortion of lower symmetry was looked for, except any that an order of spins or orbitals brings, so the crystal may be unstable against one.", "The hull is built from a list of measured and predicted phases of these elements, in the same method. Most of those were relaxed by a learned potential and then loosely by DFT, which in a few left the potential's cell as it was.", "The states at the Fermi level are averaged over about 0.1 eV.", "A label such as La1 counts that element's sites, in the structure's order.", "The formation energy is relative to double hcp La, hcp Mg and α-Ga.", "Our list of phases has no other structure of this formula, so none was compared."], "caution": "Some of these results are doubtful; see the notes after them.", "values": {"formation_energy_eV_per_atom": -0.211, "energy_above_hull_meV_per_atom": 84, "cohesive_energy_eV_per_atom": 3.59, "band_gap_eV": 0.0, "states_at_fermi_level_per_eV_per_atom": 0.89, "unenhanced_sommerfeld_coefficient_mJ_per_K2_per_mol_of_atoms": 2.09, "density_g_per_cm3": 5.93, "volume_Å3_per_atom": 30.31, "magnetic_order": "ferromagnetic", "kind_of_order_is_decided_in_this_method": false, "net_moment_μB_per_formula_unit": 0.64, "dimensions_of_bonding": 3, "is_polar": true, "nearest_neighbours_Å": {"La–La": 3.18, "La–Ga": 3.23, "La–Mg": 3.46}, "neighbours": {"La1": "6 La at 3.18 to 3.77 Å, 4 Ga (2 at 3.31 and 2 at 3.53 Å) and 2 Mg at 3.58 and 3.76 Å [anticuboctahedron]", "La2": "8 La at 3.18 to 3.77 Å, 2 Ga at 3.41 Å and 2 Mg at 3.46 and 3.48 Å [distorted anticuboctahedron]", "La3": "2 Ga at 3.23 and 3.38 Å, 6 La (2 at 3.40, 3 at 3.77 and 1 at 4.06 Å) and 4 Mg (2 at 3.46 and 2 at 3.62 Å) [anticuboctahedron]", "La4": "8 La (2 at 3.18 and 6 at 3.66 to 4.06 Å), 2 Ga at 3.23 and 3.24 Å and 2 Mg at 3.58 Å", "Mg": "10 La at 3.46 to 3.76 Å and 2 Mg at 3.77 Å [anticuboctahedron]", "Ga": "10 La at 3.23 to 3.53 Å"}, "shortest_distances_of_other_pairs_Å": {"Ga–Ga": 3.77}, "lowest_mixture_of_other_formulas": [{"formula": "La3Ga", "space_group": "P2_1/c", "share_of_atoms": 0.667, "formation_energy_eV_per_atom": -0.38, "structure_is_from": "our own calculations"}, {"formula": "LaMg", "space_group": "Pm-3m", "share_of_atoms": 0.333, "formation_energy_eV_per_atom": -0.125, "structure_is_from": "the Materials Project"}], "energy_above_that_mixture_meV_per_atom": 84, "lower_form_from_a_second_start": {"space_group": "Amm2", "cell": {"a": 5.499, "b": 3.969, "c": 17.619}, "sites": [["La", "2a", 0, 0, 0], ["La", "2a", 0, 0, 0.3066], ["La", "2b", 0.5, 0, 0.1525], ["La", "2b", 0.5, 0, 0.4444], ["Mg", "2a", 0, 0, 0.6513], ["Ga", "2b", 0.5, 0, 0.796]]}}, "structure": {"cell": {"a": 3.768, "b": 5.506, "c": 8.887, "beta": 99.46}, "sites": [["La", "1a", 0, 0, 0], ["La", "1a", 0.3212, 0, 0.691], ["La", "1b", 0.1764, 0.5, 0.2253], ["La", "1b", 0.906, 0.5, 0.6159], ["Mg", "1a", 0.6873, 0, 0.359], ["Ga", "1b", 0.5207, 0.5, 0.9158]], "relaxed_in": "r²SCAN", "before_relaxation": {"source": "a calculated one from the Alexandria database", "space_group": "Pm", "cell": {"a": 3.736, "b": 5.563, "c": 8.957, "beta": 100.81}, "sites": [["La", "1a", 0, 0, 0], ["La", "1a", 0.3239, 0, 0.6784], ["La", "1b", 0.1488, 0.5, 0.2288], ["La", "1b", 0.8839, 0.5, 0.622], ["Mg", "1a", 0.6825, 0, 0.3503], ["Ga", "1b", 0.502, 0.5, 0.9237]]}}, "notes_on_the_results": {"notes": ["A second start reached a lower form with another magnetic state, so the kind of order isn't decided.", "Started from a learned potential's guess instead, DFT relaxes the crystal into another form, with space group Amm2 and 32.04 Å³ per atom, which is 31 meV per atom lower, and which the energy above the hull doesn't count. That form has no moments.", "Neighbours in that form: La1 has 2 Mg at 3.32 Å and 10 La at 3.53 to 3.97 Å. La2 has 2 Mg at 3.38 Å, 4 Ga at 3.40 Å and 8 La at 3.67 to 3.97 Å. La3 has 2 Ga at 3.21 Å, 4 Mg at 3.39 Å and 8 La at 3.84 to 4.17 Å. La4 has 2 Ga at 3.28 Å and 10 La at 3.53 to 4.17 Å. Mg has 8 La (2 at 3.32, 2 at 3.38 and 4 at 3.39 Å). Ga has 8 La (2 at 3.21, 2 at 3.28 and 4 at 3.40 Å). The shortest Mg–Ga distance is 3.75 Å, Mg–Mg 3.97 Å and Ga–Ga 3.97 Å.", "The other values and the later notes are of the crystal, and not of that form.", "The magnetic order is undecided, since a rougher run with opposed spins, which are slight within the atomic spheres, ended near or below parallel spins and wasn't followed up. DFT often gives a metal weak moments that the real one lacks, so this one's may not be real."]}, "run_times": {"relaxation_and_ground_state": ["The learned potential PET-MAD, first guess at the structure, which DFT may not use (6 atoms): 16 s on 4 vCPUs (AMD EPYC).", "r²SCAN single point, 24 runs (6 atoms): from 17 s (168 k-points, light settings) to 77 s (192 k-points, spin-polarised, light settings) on 4 vCPUs (AMD EPYC), summing to 17 min.", "r²SCAN single point, 6 runs (spin-polarised): from 23 s (12 atoms, 96 k-points, light settings) to 70 s (6 atoms, 528 k-points) on 16 vCPUs (AMD EPYC), summing to 3.3 min.", "r²SCAN relaxation, 7 runs (6 atoms): from 15 s (200 k-points, 5 steps) to 1.9 min (528 k-points, spin-polarised, 5 steps) on 16 vCPUs, summing to 5.3 min.", "r²SCAN single point with band energies (6 atoms, 528 k-points, bands at 368 k-points, spin-polarised): 54 s on 16 vCPUs (AMD EPYC).", "Together these used 3.7 vCPU-hours."]}}